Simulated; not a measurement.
{"step": "CHCHCHCHCCH* → CHCCHCHCHC* + H*", "face": "TiN(100)", "about": "Part of a network of reactions for the thermal atomic layer deposition of TiN on itself. The slab was cut from the crystal at rev-vdW-DF2's lattice (a = 4.230 Å), and is 6.4 Å thick, with its lowest 50% of atoms held and N and Ti outermost. In rev-vdW-DF2 it had the lowest surface energy of 6 endings with the film's own formula, of 6 low-index faces that aren't polar, each in its smallest cell. In rev-vdW-DF2's tests of this slab with Cl, CO and an adatom, a finer k-mesh than the energies' moved an energy of adsorption by up to 0.03 eV (1.4%), a wider cell (where the site was the same) by 0.010 eV (0.5%), and more held layers by 0.12 eV (6.2%), where the percentages are of those energies' mean size. Its low work function can bring the program's warning of density in the vacuum, but 7.5 Å more vacuum moved the energies of NH₃, NH₂ and Br by under 0.001 eV (0.1% of their binding). Vibrations are taken on a rigid slab, so by the reduced mass the stretch of a bond to one of its N, other than H's, can be a quarter or more too low.", "method": "Plane-wave PAW DFT in our DFT code. rev-vdW-DF2 made the structures and vibrations, from starts that learned potentials proposed, and r²SCAN+rVV10, optB88-vdW and RPBE are single points on those structures. optB88-vdW is close kin to rev-vdW-DF2, so their agreement shows little, and RPBE has no dispersion, so it binds large fragments too weakly. A star marks what is adsorbed. Each fragment is alone in its cell on a clean face, where a film that grows is crowded and rough. Energies are electronic, with no zero-point energy unless they say so. The slab is Ti48N48, with its lowest 48 atoms held, in a cell of 1.07 nm² by 25 Å, with a dipole correction. Its k-mesh is 2×2 shifted for structures and 3×3 for energies, which are extrapolated from a Gaussian smearing of 0.2 eV. Each energy had a search for lower electronic states. rev-vdW-DF2's also tested for a magnet, and the other methods have spin only where it found one. Wavenumbers are with the slab held still, so by the reduced mass the stretch of a bond to one of its atoms is too low, by up to about half where that atom is much the lighter. Reactants and products are each at their lowest found, and apart, from runs that aren't among those timed here. Atoms count as bonded within 1.22 times the sum of their covalent radii plus 0.1 Å, and hollows of different stacking aren't told apart.", "search": "The learned potential PET-MAD began 18 scans and 40 guesses with the bonds half made, and refined the lowest, which it also tried at 24 other places. Another learned potential climbed from 32 copies of the lowest tops. DFT tried 2 of the lowest paths, and a lower one may exist. Moves between sites and conformers are taken to be faster than the step. One calculator jumped between all these structures, which is the likely cause of any warning on its trajectory's energy.", "known_errors": ["Against 15 barriers of small molecules on Ru, Rh, Ir and NiAl, derived from measurements (three are those of functionals that match molecular beams, one of them RPBE), the mean absolute error was 0.41 eV (46% of the mean size) in rev-vdW-DF2, 0.50 (55%) in r²SCAN+rVV10, 0.35 (39%) in optB88-vdW and 0.16 (18%) in RPBE. On average rev-vdW-DF2 put the 7 from the gas 0.56 eV (77%) too low, the 5 splittings on the surface 0.29 eV (31%) too low and the 3 recombinations 0.28 eV (22%) too high. In rev-vdW-DF2, 29 differences between them of over 0.2 eV (0.87 on average) were 58% off, and 86% had the right sign. So rev-vdW-DF2 missed our pass mark (0.2 eV and 25%, with differences under 50% off and 85% right in sign). RPBE met it. Trends between faces are barely tested. No measured case had a halogen, a precursor or a large ligand, or was on Mo or a silicide.", "A random 162 steps were searched again on PET-MAD alone, about three times as hard and from another seed. In rev-vdW-DF2 its top was over 0.1 eV lower (about 14% of a typical barrier) in 24, and that much higher in 11. Only 10 of the lower ones were converged saddles that lead to the products, and those were at most 0.5 eV lower.", "As a test of the program alone, VASP made r²SCAN+rVV10 single points on the same structures for 1099 steps of smaller fragments without spin. Its barriers differed from our DFT code's by a mean 0.004 eV (0.6% of their mean size), and by at most 0.03."], "outcome": "The top is a saddle that was converged on DFT's forces, with a negative curvature along its mode. DFT relaxations from its two sides gave the structures before and after it. Those could stop at 0.05 eV/Å, so either may be a shelf and no true minimum.", "top_above_the_reactants_eV": {"rev-vdW-DF2": 1.11, "r²SCAN+rVV10": 1.24, "optB88-vdW": 1.21, "RPBE": 1.36, "range": "0.25 eV, 20% of their mean size (0.13 eV without RPBE)"}, "reaction_energy_eV": {"rev-vdW-DF2": 0.81, "r²SCAN+rVV10": 0.84, "optB88-vdW": 0.87, "RPBE": 0.92, "range": "0.11 eV, 13% of their mean size (0.06 eV without RPBE)", "signs": "agree"}, "rates": {"about": "By transition-state theory, at kT/h over the highest in free energy of the top and the two sides, with no tunnelling, diffusion or count of equivalent paths. Where two fragments meet, a constant is per site, and is to be multiplied by both coverages. The adsorbate's atoms vibrate harmonically on a rigid slab, with imaginary modes and those under 50 cm⁻¹ raised to that, which understates the entropy of what is loosely bound.", "°C": [200, 300, 400], "forward": {"rev-vdW-DF2_zero_point_change_to_the_top_eV": -0.13, "rev-vdW-DF2_prefactor_over_the_top_at_300_°C_per_s": "4.5e+12", "log10_rate_constant_per_s": {"rev-vdW-DF2": [2.1, 4.0, 5.3], "r²SCAN+rVV10": [0.7, 2.8, 4.3], "optB88-vdW": [1.0, 3.1, 4.5], "RPBE": [-0.6, 1.8, 3.4], "range": [2.7, 2.2, 1.9], "range_without_RPBE": [1.4, 1.2, 1.0]}}, "backward": {"rev-vdW-DF2_zero_point_change_to_the_top_eV": -0.03, "rev-vdW-DF2_prefactor_over_the_top_at_300_°C_per_s": "7.2e+12", "log10_rate_constant_per_s": {"rev-vdW-DF2": [9.9, 10.4, 10.8], "r²SCAN+rVV10": [8.8, 9.5, 10.1], "optB88-vdW": [9.5, 10.1, 10.5], "RPBE": [8.4, 9.2, 9.8], "range": [1.5, 1.2, 1.0], "range_without_RPBE": [1.1, 0.9, 0.7]}}}, "in_rev-vdW-DF2": {"apart": {"CHCHCHCHCCH*": "C to 1 Ti (×3); C to 2 Ti", "CHCCHCHCHC*": "C to 1 N and 2 Ti; C to 1 Ti (×3)", "H*": "H to 1 Ti"}, "along_the_path": {"before": {"eV_against_the_top_on_the_structures_mesh": -1.04, "parting_C10–H11_Å": 1.12, "bonded": "C to 1 Ti (×3); C to 1 N and 1 Ti"}, "top": {"eV_against_the_top_on_the_structures_mesh": 0.0, "parting_C10–H11_Å": 1.92, "bonded": "C to 1 Ti (×3); C to 1 N and 3 Ti; H to 1 Ti"}, "after": {"eV_against_the_top_on_the_structures_mesh": -0.21, "parting_C10–H11_Å": 2.83, "bonded": "C to 1 Ti (×3); C to 1 N and 2 Ti; H to 1 Ti"}}, "at_the_top": {"bonds_to_the_slab_Å": {"C1–Ti(s)": [2.31], "C4–Ti(s)": [2.51], "C8–Ti(s)": [2.59], "C10–N(s)": [1.4], "C10–Ti(s)": [2.07, 2.57, 2.62], "H11–Ti(s)": [1.84]}, "own_bonds_Å": {"C1–C3": 1.26, "C3–C4": 1.37, "C4–C6": 1.43, "C6–C8": 1.39, "C8–C10": 1.44}, "bader_charge_e": -0.93, "bader_charges_e": {"C1": -0.17, "C3": -0.36, "C4": -0.1, "C6": -0.03, "C8": -0.12, "C10": 0.03}, "work_function_eV": {"clean": 3.17, "with_it": 3.69}, "d_band_centre_of_the_bonded_atoms_when_clean_eV": 0.79, "largest_move_of_a_slab_atom_Å": 0.19, "wavenumbers_cm-1": "643i 107 134 143 201 229 281 331 412 480 512 554 592 603 669 710 731 769 790 878 1020 1070 1159 1226 1263 1328 1391 1485 1897 2962 3027 3043 3160", "structure_Å": "C1 0.00 0.00 2.29; H2 -0.54 0.69 2.93; C3 0.93 -0.85 2.45; C4 1.79 -1.91 2.37; H5 2.88 -1.77 2.29; C6 1.28 -3.22 2.66; H7 0.38 -3.27 3.28; C8 1.82 -4.42 2.23; H9 1.51 -5.33 2.75; C10 2.82 -4.60 1.21; H11 4.46 -3.79 1.79; Ti(s) -0.17 -0.23 0.00; Ti(s) 2.29 -1.77 -0.09; Ti(s) 0.59 -4.40 -0.05; Ti(s) 3.23 -6.15 -0.10; Ti(s) 4.90 -3.54 0.02; N(s) 2.74 -3.90 0.00"}}, "run_times": ["a search for a fragment's poses with the learned potential PET-MAD (107 atoms): 838 s on 16 vCPUs (Intel Xeon).", "a search for a step's saddles with the learned potential PET-MAD (107 atoms): 1,107 s on 16 vCPUs (AMD EPYC).", "rev-vdW-DF2 search for a saddle and its ends in our DFT code, with the learned potential PET-MAD choosing the steps (107 atoms): 1,086 s on 16 vCPUs (Intel Xeon).", "rev-vdW-DF2 relaxation of a slab in our DFT code (96 atoms): 72 s on 16 vCPUs (Intel Xeon).", "rev-vdW-DF2 single point on a slab in our DFT code, with a search for lower electronic states, 3 runs (96 to 107 atoms): 53 to 704 s each on 16 vCPUs (AMD EPYC, Intel Xeon).", "r²SCAN+rVV10 single point on a slab in our DFT code, with a search for lower electronic states, 2 runs (96 to 107 atoms): 141 to 367 s each on 16 vCPUs (AMD EPYC, Intel Xeon).", "optB88-vdW single point on a slab in our DFT code, with a search for lower electronic states, 2 runs (96 to 107 atoms): 53 to 88 s each on 16 vCPUs (AMD EPYC).", "RPBE single point on a slab in our DFT code, with a search for lower electronic states, 2 runs (96 to 107 atoms): 71 to 125 s each on 16 vCPUs (AMD EPYC, Intel Xeon).", "searches for saddles and their ends with a learned potential, and not DFT (107 atoms): 26 s on one shared H100.", "rev-vdW-DF2 force constants of an adsorbate by finite differences in our DFT code, 2 runs (107 atoms): 627 to 689 s each on 16 vCPUs (AMD EPYC)."]}